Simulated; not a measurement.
{"property": "XPS core-level shifts at a defect", "host": "silicon", "formula": "Si", "space_group": "Fd-3m", "defect": "Te on a site of Si next to an interstitial H", "symbol": "Te_Si–H_i(+1)", "charge": 1, "series": ["Core-level shifts of Te in silicon", "Core-level shifts of the host's atoms around a guest on a site of Si next to an interstitial H in silicon"], "method": "Every value is calculated by DFT, and not measured, in the plane-wave PAW program VASP 6.6.1. The cell has 216 sites, on a lattice from r²SCAN in our DFT code, with one mean-value k-point, a cutoff of 320 eV and the PAW files H, Si_GW and Te_GW. The start is the lowest state of this charge in an earlier search of many sites, shapes and spins, in r²SCAN and HSE06. Its relaxation is in the meta-GGA r²SCAN, as a closed shell. That state's bonds, charges and core levels are used to choose at most three atoms, within 5.5 Å of the defect. On that structure, r²SCAN, the screened hybrid HSE06 and the GGA PBEsol give each one's binding energy as the difference of two total energies (ΔSCF), without and with a whole core hole. Its electron leaves the cell, the valence electrons relax, and the atoms and the other core electrons are held. The hole has no spin, and there is no spin–orbit coupling. Such an energy holds a constant of the PAW file, so only its shift is given, from a reference in the same supercell. Our own code aligns each cell with the perfect one by its far atoms' core levels, and takes out the potential of a charged defect's images, as Kumagai and Oba's point charges (Phys. Rev. B 89, 195205) in the crystal's calculated static permittivity. The warm-ups start from neutral atoms' density, which in a charged cell draws a harmless warning from VASP's mixer (BRMIX).", "definitions": "A positive shift is to a higher binding energy. It's that between two peaks of one sample, with one Fermi level, in the limit of few defects. A defect that moves the Fermi level also moves all the peaks together, which isn't counted. A charged defect's own potential is counted, with no screening by free carriers or by a nearby defect of the other sign. The initial-state part is from the Kohn–Sham core level in the ground state, and the screening part is the rest, which is negative where the electrons screen the hole better than at the reference. The final state is the one that an SCF with a closed shell reached, and there are no satellites, widths or intensities. Few atoms lie beside a dilute defect, so a shift doesn't show that its peak could be seen. A small v is a vacancy.", "lab_check": "This method missed its lab check, whose mark was a mean miss of 25%. On 36 shifts of a host's atom with one or two known bonds changed, r²SCAN's mean miss was 0.63 eV, or 56% of the measured shifts' mean size (59% in HSE06 and 52% in PBEsol). Of the 34 that were measured at 0.3 eV or more, it gave 33 the right sign and 1 almost no shift, but it gave the smaller shift of Si–H in silicon the wrong sign. All are lines of O, C, Si, Ge or As, so no metal's line was checked, and none was measured at a lone defect in a bulk crystal. They are of the same bond at a surface, at an interface or in a film, where its strain, screening and charge differ. Our shift was too large in 13 of the 14 where our defect was charged (mostly O–H), and too small in 15 of the 22 where it was neutral. On 6 shifts between two forms of a guest, mostly in heavily doped or implanted samples, r²SCAN's mean miss was 2.55 eV (89%), with every sign right. Most of that miss is from two shifts in SiO₂ between forms of opposite charge, which it made about 2.5 times too large.", "known_error": "In our tests in r²SCAN, a cell about twice as large moved 35 shifts at 16 charged defects by a mean 0.02 eV (1.5% of their mean size) and at most 0.08, and 12 shifts at 6 neutral ones by a mean 0.04 eV (6%) and at most 0.15, at a deep defect in silicon. A cutoff of 600 eV with harder PAW files for the light elements moved 20 shifts by a mean 0.01 eV (0.7%). Like atoms' core levels in the perfect cells differ by up to 0.04 eV, and mostly by under 0.01, so a shift of under 0.1 eV means little. Searching 61 defects again, with three times the random moves, found a lower state at 7 of their 183 stable charges (4%).", "notes": ["H has no core level.", "With one k-point, atoms that should be alike beside a deep defect in silicon can differ in their places and shifts, and the most shifted of them is the one given. ", "In our tests on a few gas molecules, the frozen core of this PAW file for Si made Si 2p shifts about 10% larger than all-electron ΔSCF's in PySCF with bonds to F or Cl, and about 20% with bonds to O."], "lines": [{"line": "Te 3d", "atom": "Te1", "which": "the defect's own Te", "neighbours_in_r²SCAN": "4 Si at 2.59 to 3.08 Å", "against": "the line of Te_Si(+2) in the same crystal", "shift_eV": {"r²SCAN": -0.84, "HSE06": -0.85, "PBEsol": -0.76}, "agreement_between_methods": "The three methods agree on the sign. They span 0.09 eV, or 11% of their mean size.", "parts_in_r²SCAN_eV": {"initial_state": -0.92, "screening": 0.08}, "alignment_and_images_included_in_r²SCAN_eV": -0.22, "reference_sites_in_r²SCAN": [{"neighbours": "4 Si at 2.62 Å"}]}, {"line": "Si 2p", "atom": "Si7", "which": "the Si whose bonds the defect changes most, or one of several such, which is on or near a site of its own, 2.6 Å from the nearest part of the defect", "neighbours_in_r²SCAN": "3 Si at 2.34 to 2.35 Å and 1 Te at 2.59 Å", "against": "the line of Si in the perfect crystal", "shift_eV": {"r²SCAN": 0.89, "HSE06": 0.93, "PBEsol": 0.8}, "agreement_between_methods": "The three methods agree on the sign. They span 0.13 eV, or 15% of their mean size.", "parts_in_r²SCAN_eV": {"initial_state": 0.93, "screening": -0.04}, "alignment_and_images_included_in_r²SCAN_eV": 0.24, "reference_sites_in_r²SCAN": [{"neighbours": "4 Si at 2.36 Å"}]}], "structure_in_r²SCAN": {"shape": "One Te lies on a 4-fold site of Si, with 4 Si at 2.59 to 3.08 Å. One H lies between the sites, with 1 Si at 1.52 Å. Those two atoms are 4.60 Å apart.", "largest_force_eV_per_Å": 0.02, "triplet_above_the_closed_shell_at_this_structure_and_k_point_eV": 1.08, "nearest_and_most_shifted_atoms": {"columns": "atom, x, y and z (Å from the defect's middle), and initial-state shift (eV; Si 2p and Te 3d) from its own site in the perfect crystal, or for one of the defect's own atoms from its reference", "rows": ["Te1 1.334 -1.326 1.327 -0.92", "H2 -1.333 1.326 -1.327 –", "Si3 -0.448 0.452 -0.452 +0.08", "Si4 -2.747 -0.033 -2.754 +0.14", "Si5 -2.747 2.755 0.034 +0.14", "Si6 0.041 2.754 -2.753 +0.15", "Si7 2.876 -2.866 -0.076 +0.93", "Si8 2.877 0.077 2.867 +0.93", "Si9 -0.072 -2.869 2.869 +0.92", "Si10 -4.065 1.346 -1.345 +0.15", "Si11 -1.337 1.345 -4.073 +0.15", "Si12 -1.337 4.073 -1.345 +0.15", "Si13 -1.409 -1.437 -1.415 +0.13", "Si14 -1.409 1.416 1.437 +0.14", "Si15 1.444 1.414 -1.413 +0.14", "Si16 1.372 1.367 4.131 +0.36", "Si17 1.372 -4.131 -1.367 +0.36", "Si18 -1.362 -1.364 4.131 +0.37", "Si19 -1.362 -4.131 1.364 +0.37", "Si20 4.139 1.370 1.362 +0.36", "Si21 4.139 -1.362 -1.369 +0.36"]}, "references": {"Te_Si(+2)": "One Te lies on a 4-fold site of Si, with 4 Si at 2.62 Å."}, "primitive_cell_Å": ["0.0000 2.7221 -2.7221", "-2.7221 -2.7221 0.0000", "0.0000 2.7221 2.7221"], "supercell_matrix": [[-3, -6, -3], [-3, 0, 3], [-3, 0, -3]], "nearest_image_Å": 16.3}, "run_times": ["r²SCAN relaxation in VASP, with core levels and a triplet's single point, 2 runs (216 to 217 atoms): 764 to 792 s each on 16 vCPUs (AMD EPYC).", "r²SCAN relaxation of the perfect cell in VASP, with core levels and Bader charges (216 atoms): 466 s on 16 vCPUs (AMD EPYC).", "r²SCAN single point in VASP, and its Bader charges in critic2 (216 atoms): 447 s on 16 vCPUs (Intel Xeon).", "r²SCAN single points without a core hole and with each, in VASP, from a semilocal warm-up, 3 runs (216 to 217 atoms): 456 to 488 s each on 16 vCPUs (AMD EPYC, Intel Xeon).", "HSE06 single point without a core hole, in VASP, from a semilocal warm-up, 3 runs (216 to 217 atoms): 702 to 1,251 s each on 16 vCPUs (AMD EPYC, Intel Xeon).", "HSE06 single point with a core hole, in VASP, from a semilocal warm-up, 4 runs (216 to 217 atoms): 870 to 1,637 s each on 16 vCPUs (AMD EPYC).", "PBEsol single points without a core hole and with each, in VASP, from a semilocal warm-up, 3 runs (216 to 217 atoms): 297 to 515 s each on 16 vCPUs (AMD EPYC, Intel Xeon).", "PBEsol single point without a core hole, in VASP, from a semilocal warm-up (216 atoms): 156 s on 16 vCPUs (AMD EPYC)."]}